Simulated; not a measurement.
{"formula": "GdHCl2", "space_group": "P6_3/mmc", "property": "Bader charges", "method": {"name": "r²SCAN+rVV10, with Bader's analysis of the density", "program": "our DFT code", "known_error": "In our tests on over 100 crystals, our DFT code's and VASP's mean charges of an element differed by 0.01 e in the median, and by about 0.3 e at most, in perchlorates, where our DFT code's match a calculation with all the electrons."}, "notes": ["A Bader charge is not an oxidation state: in a salt it's usually smaller, and in an alloy it also counts how the atoms share the space.", "Our own script averages the atoms' charges, and gives any maximum of the density on a bond between two like atoms of a non-metal or metalloid to those atoms.", "The remaining notes are on the crystal's structure and ground state.", "The gap of a halide in r²SCAN+rVV10 is typically 25 to 35% too narrow, by our tests.", "r²SCAN+rVV10 can choose the wrong magnetic order, or give one to a crystal that really has none."], "values": {"mean_charges_e": {"Gd": 1.99, "H": -0.59, "Cl": -0.7}, "mean_basin_volumes_Å3": {"Gd": 15.3, "H": 7.1, "Cl": 28.8}}, "structure": {"cell": {"a": 3.782, "c": 12.927}, "sites": [["Gd", "2b", 0, 0, 0.25], ["H", "2c", "1/3", "2/3", 0.25], ["Cl", "4f", "1/3", "2/3", 0.6139]], "relaxed_in": "r²SCAN+rVV10", "starting_structure": "a calculated one from the Open Quantum Materials Database"}, "ground_state": {"method": "r²SCAN+rVV10", "program": "our DFT code", "energy_above_hull_meV_per_atom": 0, "magnetic_order": "antiferromagnetic"}, "run_times": {"this_property": ["Our DFT code, r²SCAN+rVV10 single point with Bader charges (16 atoms, 150 k-points, spin-polarised): 26 s on 16 vCPUs (Intel Xeon)."]}}